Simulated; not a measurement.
{"stack_from_the_bottom_up": "NiAl(110) | RuAl(110)", "subject": "The electrical resistance and the adhesion of a clean, sharp join of two conductors, as at the floor of a via in a chip's wiring.", "series": ["Sharp joins with NiAl(110) (what changes is the other conductor, and with it the match of the lattices)", "Sharp joins with RuAl(110) (what changes is the other conductor, and with it the match of the lattices)"], "method": {"structure": "Plane-wave PAW r²SCAN in our DFT code, at 0 K, with a smooth cutoff centred on 480 eV and no spin–orbit coupling. The slab has 40 atoms and 24 Å², with vacuum beyond it and a dipole correction. Its crystals share one plane lattice, at which each bulk was relaxed along the normal. Each lead's outer planes keep that bulk's spacing, and the upper ones move as one block. The rest was relaxed with 32 k-points in the plane and 0.2 eV of Gaussian smearing, without spin.", "search": "The learned potentials PET-MAD-XS and PET-MAD proposed forms, in 360 relaxations and short anneals. Those varied each crystal's translation and twin, and the number of each lead's atoms at its face (by whole formula units), which come from or go to its bulk. 2 of 2 independent searches ended within 0.01 J/m² of PET-MAD's lowest. r²SCAN relaxed 1 form, and the lowest that kept both leads' crystals whole is given. The faces, their terminations and orientation, and the repeat were chosen, and not searched. The interfaces were kept sharp, so mixing and reaction weren't tried.", "resistance": "Landauer transmission at zero bias between two semi-infinite perfect crystals, from plane-wave PAW DFT in our DFT code, in r²SCAN, PBEsol and LAK (the meta-GGA of Lebeda, Aschebrock and Kümmel), all on one structure. The junction's potential comes from a slab of 84 atoms, with about 15 Å or more of each crystal, k-points that span 38 Å or more, a Gaussian smearing of 0.1 eV and no search for lower electronic states. Each crystal's potential comes from a bulk run of its own. The plane waves fade out smoothly around 480 eV in r²SCAN, 360 eV in PBEsol and 570 eV in LAK. The conductance per area, G, is averaged over the electrons' energies at 300 K, with the atoms at rest, and is summed over 202 inequivalent k-points in r²SCAN, on a fixed mesh of 20×20. With G₁ and G₂ the perfect crystals' ballistic conductances, the specific resistance is 1/G − (1/G₁ + 1/G₂)/2, a formula that takes the arriving electrons' directions to be randomised. 1 fΩ m² is 10⁻¹⁵ Ω m².", "adhesion": "The work of adhesion parts two materials. A bare lead is left with a perfect, pure face, for which any atoms come from or go to its bulk. Each half keeps the stack's plane lattice, and was shaken and relaxed by r²SCAN, with no search for reconstructions. The energies are single points with 72 k-points and 0.15 eV of smearing, extrapolated to none, each with a search for lower electronic states, which tries other magnetic orders in r²SCAN only. PBEsol and RPBE use r²SCAN's structures, scaled evenly to their own mean volume of the two leads."}, "checks_and_errors": {"resistance": "This method missed its lab check. On sharp joins of 27 pairs of elemental metals, the main method differed from the resistances measured in cold, mostly sputtered multilayers by a factor of 1.8 on average, with 16 too high, and several off by over threefold. A magnet counted by a quarter of the sum of its two spins' resistances. Without the 4 pairs that mix most in those samples the mean factor was 1.6. Where two pairs' measurements differ by over 75%, it ordered them rightly 83% of the time. Through a layer of h-BN it was many orders of magnitude under the one measurement, whose transferred sheet may not have been in clean contact. We found no usable measurement for a conducting liner, a residue or a compound's join. As a second code, SIESTA with TBtrans repeated 88 of our smaller junctions in PBEsol, on the same structures and by the same formula. Of those, 53 had a liner or residue, and 81 were drawn at random. It gave no result on 2 more. It hadn't finished 2 more. Our DFT code's whole resistance differed from SIESTA's by a median 1.9%, and by at most 17%.", "adhesion": "Works of adhesion missed our lab check, on 12 similar pairs, nearly all with Cu. Clean cells at 0 K differed from the measurements, most of which were made hot, by 99% of their size on average (10 too high).", "our_tests_of_these_stacks": "In 12 stacks, longer leads with refined k-points moved the resistance by under 4%, but by 9% through graphene. In eight, denser k-points moved the work by under 1%. Relaxing 4 Å more of each lead moved the work by up to 3%, and the resistance by up to 4% in six joins and by 5, 9 and 21% through three crystalline films. In 12 joins drawn at random, a search of twice the effort from another seed found a form over 0.01 J/m² lower once, by 0.02 J/m². Another orientation can change both values far more. ", "limits": "A real join is often rough, mixed or contaminated. A small repeat has no widely spaced misfit dislocations, and fixes the crystals' orientation and strain."}, "layers_in_r²SCAN": {"lower NiAl": {"crystal": "CsCl type", "surface_cells": 2, "principal_strains_in_the_plane_percent": [2.1, 2.1], "strain_along_the_normal_percent": -1.3}, "upper RuAl": {"crystal": "CsCl type", "surface_cells": 2, "principal_strains_in_the_plane_percent": [-2.0, -2.0], "strain_along_the_normal_percent": 1.4, "least_angle_between_its_closest_rows_and_those_of_the_crystal_below_deg": 0}, "atoms_added_to_the_lower_and_the_upper_lead's_perfect_face": [0, 0]}, "resistance": {"by_method": {"r²SCAN": {"specific_resistance_fOhm_m2": 1.36, "conductance_per_fOhm_m2": 0.4493, "perfect_crystal's_ballistic_conductance_per_fOhm_m2": {"lower NiAl": 1.01, "upper RuAl": 1.36}, "percent_of_channels_reflected": {"lower NiAl": 55.4, "upper RuAl": 66.9}, "percent_that_must_reflect_for_want_of_a_channel_at_the_same_wavevector_of_this_cell": {"lower NiAl": 8.0, "upper RuAl": 31.0}, "change_in_the_resistance_on_every_other_k_point_percent": -3.7}, "PBEsol": {"specific_resistance_fOhm_m2": 1.34, "conductance_per_fOhm_m2": 0.4542, "perfect_crystal's_ballistic_conductance_per_fOhm_m2": {"lower NiAl": 1.01, "upper RuAl": 1.36}, "percent_of_channels_reflected": {"lower NiAl": 55.2, "upper RuAl": 66.6}, "percent_that_must_reflect_for_want_of_a_channel_at_the_same_wavevector_of_this_cell": {"lower NiAl": 8.0, "upper RuAl": 32.0}, "change_in_the_resistance_on_every_other_k_point_percent": -2.2}, "LAK": {"specific_resistance_fOhm_m2": 1.4, "conductance_per_fOhm_m2": 0.4398, "perfect_crystal's_ballistic_conductance_per_fOhm_m2": {"lower NiAl": 1.0, "upper RuAl": 1.35}, "percent_of_channels_reflected": {"lower NiAl": 56.1, "upper RuAl": 67.4}, "percent_that_must_reflect_for_want_of_a_channel_at_the_same_wavevector_of_this_cell": {"lower NiAl": 7.0, "upper RuAl": 31.0}, "change_in_the_resistance_on_every_other_k_point_percent": -2.5}}, "range_across_methods_as_percent_of_their_mean": 4.6, "what_it_adds_to_a_via_of_10_by_10_nm_in_r²SCAN_ohm": 13.6, "specific_resistance_if_the_join_scattered_every_electron_at_random_from_r²SCAN's_leads_fOhm_m2": 0.866}, "adhesion": {"lower NiAl | upper RuAl": {"work_of_adhesion_J_m2": {"r²SCAN": 4.5, "PBEsol": 4.59, "RPBE": 3.75}, "work_functions_of_the_parted_faces_in_r²SCAN_eV": {"lower half": 4.84, "upper half": 4.83}}}, "with_copper_for_comparison": {"Cu(111) | NiAl(110)": {"specific_resistance_fOhm_m2": {"r²SCAN": 0.364, "PBEsol": 0.358, "LAK": 0.374}, "work_of_adhesion_J_m2": {"r²SCAN": 2.78, "PBEsol": 2.93, "RPBE": 2.12}}, "Cu(111) | RuAl(110)": {"specific_resistance_fOhm_m2": {"r²SCAN": 1.05, "PBEsol": 1.0, "LDA": 0.997}, "work_of_adhesion_J_m2": {"r²SCAN": 3.15, "PBEsol": 3.33, "RPBE": 2.43}, "notes": ["r²SCAN's resistance is with spin, and with moments of up to 0.3 μB at or near the join. Without spin the same structure has 1.02 fΩ m² (4% less). PBEsol and LDA lost those moments, which may be an artefact of r²SCAN, so the value without spin is the one to compare across methods."]}}, "bonds_and_charges_in_r²SCAN": {"lower NiAl | upper RuAl": {"spacing_of_the_two_first_layers_A": 2.07, "their_ranges_of_heights_A": [0.02, 0.09], "pairs_of_the_two_materials": {"Al-Al": {"shortest_A": 2.95}, "Al-Ru": {"shortest_A": 2.49, "within_3.19_A": {"per_nm2": 16.5, "mean_A": 2.49}}, "Ni-Al": {"shortest_A": 2.58, "within_3.01_A": {"per_nm2": 16.5, "mean_A": 2.58}}, "Ni-Ru": {"shortest_A": 2.9, "within_3.3_A": {"per_nm2": 16.5, "mean_A": 2.9}}}, "atoms_at_the_interface": {"lower NiAl": {"Al": {"atoms": 2, "mean_bader_charge_e": 2.0, "mean_hirshfeld_moment_muB": 0.0}, "Ni": {"atoms": 2, "mean_bader_charge_e": -1.52, "mean_hirshfeld_moment_muB": 0.0}}, "upper RuAl": {"Ru": {"atoms": 2, "mean_bader_charge_e": -2.53, "mean_hirshfeld_moment_muB": 0.0}, "Al": {"atoms": 2, "mean_bader_charge_e": 2.11, "mean_hirshfeld_moment_muB": 0.0}}}}, "the leads' deeper relaxed planes": {"lower NiAl": {"Al": {"atoms": 4, "mean_bader_charge_e": 1.84, "mean_hirshfeld_moment_muB": 0.0}, "Ni": {"atoms": 4, "mean_bader_charge_e": -1.84, "mean_hirshfeld_moment_muB": 0.0}}, "upper RuAl": {"Ru": {"atoms": 4, "mean_bader_charge_e": -2.2, "mean_hirshfeld_moment_muB": -0.03}, "Al": {"atoms": 4, "mean_bader_charge_e": 2.16, "mean_hirshfeld_moment_muB": 0.0}}}, "net_bader_charge_e_per_nm2": {"lower NiAl": 4.1, "upper RuAl": -4.1}}, "notes": ["r²SCAN found moments of up to 0.2 μB in the stack and 0.3 μB in the upper half, counting the slab's far faces. The other methods' single points lost them, so those moments may be an artefact of r²SCAN."], "structure": {"about": "The relaxed slab. Its first 8 atoms and its next 8 are perfect crystal, which the lower and the upper lead continue.", "cell_A": [[5.0635, 0.0, 0.0], [1.6878, 4.7739, 0.0], [0.0, 0.0, 32.0]], "atoms_A": [["Al", 2.532, 0.0, 8.498], ["Al", 0.844, 2.387, 8.498], ["Ni", 0.0, 0.0, 8.498], ["Ni", 3.376, 2.387, 8.498], ["Al", 2.532, 3.58, 6.5], ["Al", 4.22, 1.193, 6.5], ["Ni", 5.063, 3.58, 6.5], ["Ni", 1.688, 1.193, 6.5], ["Ru", 1.691, 1.196, 22.962], ["Ru", 5.067, 3.583, 22.962], ["Al", 4.223, 1.196, 22.962], ["Al", 2.535, 3.583, 22.962], ["Ru", 3.379, 2.39, 25.102], ["Ru", 0.004, 0.003, 25.102], ["Al", 0.847, 2.39, 25.102], ["Al", 2.535, 0.003, 25.102], ["Al", 2.535, 3.583, 14.495], ["Al", 4.223, 1.196, 14.495], ["Ni", 5.067, 3.583, 14.476], ["Ni", 1.691, 1.196, 14.476], ["Al", 0.847, 2.389, 12.487], ["Al", 2.534, 0.002, 12.487], ["Ni", 3.379, 2.389, 12.514], ["Ni", 0.003, 0.002, 12.514], ["Al", 4.221, 1.194, 10.498], ["Al", 2.533, 3.581, 10.498], ["Ni", 1.689, 1.194, 10.483], ["Ni", 5.064, 3.581, 10.483], ["Ru", 3.38, 2.389, 16.507], ["Ru", 0.004, 0.002, 16.507], ["Al", 0.848, 2.389, 16.601], ["Al", 2.535, 0.002, 16.601], ["Ru", 5.067, 3.583, 18.7], ["Ru", 1.692, 1.196, 18.7], ["Al", 2.535, 3.583, 18.683], ["Al", 4.223, 1.196, 18.683], ["Ru", 0.004, 0.002, 20.832], ["Ru", 3.379, 2.389, 20.832], ["Al", 2.535, 0.002, 20.837], ["Al", 0.848, 2.389, 20.837]]}, "run_times": ["r²SCAN relaxation of a bulk crystal, in our DFT code, 2 runs (2 atoms): 6 to 8 s each on 8 vCPUs (AMD EPYC).", "r²SCAN relaxation of the bulk crystals on their common plane lattice, in our DFT code (2 atoms): 46 s on 8 vCPUs (AMD EPYC).", "search for the stack's forms with the learned potentials PET-MAD-XS and PET-MAD, 2 runs (40 atoms): 166 to 279 s each on 16 vCPUs (AMD EPYC).", "r²SCAN relaxation of the stack, in our DFT code (40 atoms): 58 s on 16 vCPUs (AMD EPYC).", "r²SCAN single point, in our DFT code (40 atoms): 71 s on one H200.", "r²SCAN relaxation of one of the parted halves, in our DFT code (20 atoms): 26 s on 8 vCPUs (AMD EPYC).", "r²SCAN single point, in our DFT code (20 atoms): 231 s on 8 vCPUs (AMD EPYC).", "PBEsol relaxation of a bulk crystal, in our DFT code (2 atoms): 8 s on 8 vCPUs (AMD EPYC).", "PBEsol relaxation of a bulk crystal, in our DFT code (2 atoms): 9 s on 16 vCPUs (AMD EPYC).", "PBEsol single point, in our DFT code, 2 runs (20 atoms): 61 to 78 s each on 16 vCPUs (AMD EPYC).", "RPBE relaxation of a bulk crystal, in our DFT code (2 atoms): 11 s on 8 vCPUs (AMD EPYC).", "RPBE relaxation of a bulk crystal, in our DFT code (2 atoms): 12 s on 16 vCPUs (AMD EPYC).", "RPBE single point, in our DFT code, 2 runs (20 atoms): 66 to 78 s each on 16 vCPUs (AMD EPYC).", "r²SCAN relaxation of one of the parted halves, in our DFT code (20 atoms): 25 s on 16 vCPUs (AMD EPYC).", "r²SCAN single point, in our DFT code (20 atoms): 247 s on 16 vCPUs (AMD EPYC).", "PBEsol single point, in our DFT code (40 atoms): 12 s on one H200.", "RPBE single point, in our DFT code (40 atoms): 11 s on one H200.", "r²SCAN transmission in our DFT code (84 atoms): 32 s on one H200.", "PBEsol transmission in our DFT code (84 atoms): 29 s on one H200.", "LAK transmission in our DFT code (84 atoms): 41 s on one H200."]}